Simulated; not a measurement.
{"formula": "La3YSn12", "space_group": "P4/mmm", "property": "optical response and colour of a metal", "method": {"name": "r²SCAN", "program": "dft", "known_error": "In our tests on 21 metals, its reflectance near 633 nm missed the measured one by 4 percentage points in the median, but by 19 to 28 in copper, TiN and AuAl₂, and in an earlier test by 38 in VN."}, "notes": ["The spectrum is that of independent particles, without local fields or spin–orbit coupling. The free electrons' damping isn't calculated, but taken as 0.1 eV. The transitions between bands are smeared by 0.1 eV, and their lifetimes, which would smooth peaks and dips, are left out.", "A reflectance is a flat surface's at normal incidence, and the colour is that of its mirror reflection in daylight. They and ε are means over polarisations. The film is free-standing and has that mean ε, and the sunlight is AM1.5G. The sphere is far smaller than the wavelength, and a value for a range is a mean over photon energy.", "r²SCAN misplaces the f levels of La, so the transitions from or to them are unreliable.", "The lowest plasmon is taken as the first energy at which ε₁ rises through zero with an ε₂ under 2, or under 5 if that zero is sharp. The strongest peak of energy loss can lie far higher. Over 8 eV ε₁ often grazes zero, so the plasmon can be many eV wide, and another zero could have counted. Its energy hasn't been tested against measurement.", "The remaining notes are on the crystal's structure and ground state.", "r²SCAN puts grey tin, the reference for Sn, about 0.1 eV per atom too far below white tin, the metal (against the real difference in Mehl et al., arXiv:2010.07168). So a metal's formation energy can be about 0.1 eV too high for each Sn atom, as our fit to measured intermetallics also finds, with a wide scatter. That changes its energy above the hull only where elemental Sn is a competing phase."], "structure": {"cell": {"a": 4.79, "c": 18.964}, "sites": [["La", "1a", 0, 0, 0], ["La", "2g", 0, 0, 0.2525], ["Y", "1b", 0, 0, 0.5], ["Sn", "1c", 0.5, 0.5, 0], ["Sn", "1d", 0.5, 0.5, 0.5], ["Sn", "2h", 0.5, 0.5, 0.2525], ["Sn", "4i", 0, 0.5, 0.1265], ["Sn", "4i", 0, 0.5, 0.3798]], "relaxed_in": "r²SCAN", "starting_structure": "a calculated one from the Alexandria database"}, "values": {"unscreened_plasma_energy_of_free_electrons_eV": 6.59, "least_unscreened_plasma_energy_over_polarisations_eV": 6.5, "polarisation_of_plasmon_and_onset": "none, as they are those of the mean ε", "lowest_plasmon_eV": 13.53, "interband_onset_eV": null, "reflectance_percent": {"450 nm": 68, "550 nm": 72, "633 nm": 71, "650 nm": 71}, "permittivity_at_633_nm": {"ε1": -16, "ε2": 24}, "interband_ε2": {"0.5 eV": 84, "0.75 eV": 41, "1 eV": 46, "1.25 eV": 38, "1.5 eV": 29, "2 eV": 23, "3 eV": 12, "5 eV": 6.7}, "plasmonic_quality_−ε1/ε2_at_633_nm": 0.67, "colour_CIELAB": {"L*": 88, "a*": -1, "b*": 3, "C*": 3}, "sunlight_absorbed_by_an_opaque_piece_percent": 25, "daylight_through_a_10_nm_film_percent": 18, "width_of_hyperbolic_range_eV": 0.0, "absorption_of_a_small_sphere_in_water_um2_per_um3": {"400 to 700 nm": 13, "700 to 1350 nm": 2.9}, "mean_interband_ε2_from_800_to_2500_nm": 43}, "ground_state": {"method": "r²SCAN", "program": "dft", "energy_above_hull_meV_per_atom": 20, "magnetic_order": "none"}, "notes_on_the_results": {"notes": ["The free electrons' plasma energy is 6.59 eV (6.6 across c and 6.5 along c). With the transitions between bands, the lowest plasmon lies at 13.53 eV, where the mean ε₁ rises through zero and ε₂, with the free electrons' part, is 0.21.", "The mean ε₂ of the transitions between bands is already over 1 at 0.3 eV, the lowest energy that is looked at, so no onset is given. A clear window, in which it stays under 1 just above the plasmon, is looked for only where the plasmon lies under 5 eV.", "The absorption of a small sphere of it in water has no strong, clear peak between 0.5 and 5 eV, but rises to 78 μm² per μm³ by 5 eV. The sphere's plasmon needs ε₁ near −3.5 and a small ε₂."]}, "run_times": {"this_property": ["r²SCAN single point with independent-particle optics (16 atoms, 243 k-points, 268 bands, k·p interpolation between the k-points): 87 s on 16 vCPUs (AMD EPYC)."]}}